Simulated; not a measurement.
{"material": "CaZrO₃/AgNbO₃ on KTaO₃(001)", "family": "junctions of perovskite oxides", "design": {"substrate": "KTaO3", "face": "001", "first": "CaZrO3", "second": "AgNbO3"}, "junction": "CaZrO₃/AgNbO₃ on KTaO₃(001)", "structure": "perovskite", "substrate": "KTaO₃", "face": "(001)", "method": {"program": "dft", "version": "0.2.0 for most permittivities and relaxations of superlattices", "settings": "PAW at 520 eV. Each layer is relaxed in r²SCAN as a strained bulk crystal. Its band edges are those of a dielectric-dependent hybrid, which is PBE0 with its share of exact exchange set once to the inverse of the layer's electronic permittivity in r²SCAN. r²SCAN adds the shifts from a finer k-mesh and from spin–orbit coupling. The potentials at the atoms of an r²SCAN superlattice line up the two layers, whose middles are held while the interfaces relax, and the barriers are the mean of its two interfaces'."}, "check_against_measurements": {"summary": "The barrier for holes was compared with five measured junctions (Schafranek et al., 2011; Treske et al., 2015; Baniecki et al., 2017; Kim et al., 2019; Hoffmann et al., 2026), which are too few for a verdict. Two of the five are photoemission values that their authors think 0.3 and 0.4 eV too small, and two more junctions were left out since laboratories disagree. Its mean error was 0.58 eV in a value, more than the measured values' mean size of 0.34 eV, and 0.43 eV in a change between two junctions, which beats predicting no change (0.73 eV) only through one of the five. Two barriers calculated as 1.1 eV were measured as 0.16 and 0.30 eV, and one calculated as −0.54 eV as 0.15 eV. HSE06, which hadn't been chosen beforehand, did better on the same five, with 0.37 eV in a value and 0.16 eV in a change. The barrier for electrons did worse than predicting no change, with a mean error of 1.2 eV on six junctions, whose values were derived from valence offsets and gaps, or from tunnelling fits that their authors call underestimates (Kim et al., 2017 and 2019; Cho et al., 2021). Alloys and the gaps are unchecked.", "properties": {"barrier for holes": {"bar": "missed, with too few cases, an error in a change of 0.43 eV, against a bar of 0.35 and 0.73 for predicting no change, and an error in a value of 0.58 eV, against a bar of 0.17", "least_change_taken_as_resolved": "0.75 eV"}}, "failed": {"barrier for electrons": "an error in a change of 0.83 eV, against a bar of 0.13 and 0.27 for predicting no change"}}, "warnings": "An alloy is one small ordered cell, the interfaces are undoped, and the atoms don't vibrate. Whether a layer could be grown, or would relax its strain, separate or take another structure, is untested. Each bulk layer keeps a centre of inversion, so a ferroelectric is calculated unpolarised. The superlattice's free planes can polarise. In five junctions with a titanate, barring their moves in the plane changed the r²SCAN line-up by up to 0.05 eV. Relaxed in the DFT code's r²SCAN, eleven alloys' lattice constants lay from 0.1% below to 0.8% above the interpolated ones, so an alloy's strains can be out by that much. Two B cations in equal amounts are in rock-salt order, whose gap may be far from a random alloy's. The layers share an AO plane at one interface and a BO₂ plane at the other, and the barriers are the mean of the two. Those planes leave no charge even where the cations' valences differ, so any electron gas is left out.", "definitions": "The barrier for electrons is the second layer's conduction edge less the first's, and that for holes is the first's valence edge less the second's. Of the four methods, the last is the result, and the only one that the check against measurements speaks of. The substrate only sets the lattice in the plane. Strain is positive under tension, against a lattice that in an alloy is interpolated linearly between calculated ones.", "barriers_from_the_first_layer_into_the_second_eV": {"r²SCAN": {"electrons": -2.319, "holes": -0.675}, "HSE06": {"electrons": -2.455, "holes": -0.631}, "dielectric-dependent hybrid": {"electrons": -2.682, "holes": -1.182}, "that hybrid with spin–orbit coupling": {"electrons": -2.68, "holes": -1.256}}, "calculated_alignment": "straddling (type I)", "layers": [{"material": "CaZrO₃", "is_an_ordered_model_of_an_alloy": false, "strains_along_the_cell_vectors_in_the_plane_percent": [-0.49, -0.49], "principal_strains_in_the_plane_percent": [-0.49, -0.49], "strain_along_the_growth_percent": 0.29, "mean_bonds_A": {"Zr–O": 2.096}, "mean_B_O_B_angles_degrees": {"in the plane": 145.6, "across the plane": 144.7}, "electronic_permittivity_r2scan": 4.26, "share_of_exact_exchange": 0.235, "orbitals_of_the_edges_r2scan": {"valence": {"O 2p": 0.989, "Zr 4p": 0.011}, "conduction": {"O 2p": 0.033, "Zr 4d": 0.967}}, "gap_eV": {"r²SCAN": 4.521, "HSE06": 5.586, "dielectric-dependent hybrid": 6.194, "that hybrid with spin–orbit coupling": 6.178}, "structure_before_relaxing_A": {"symbols": ["O", "O", "O", "O", "O", "O", "O", "O", "O", "O", "O", "O", "Zr", "Zr", "Zr", "Zr", "Ca", "Ca", "Ca", "Ca"], "cell": [[5.643, 0.0, 0.0], [0.0, 5.643, 0.0], [0.0, 0.0, 8.043853]], "positions": [[1.269675, 1.551825, -0.201096], [4.091175, 1.269675, 0.201096], [1.551825, 4.373325, -0.201096], [4.373325, 4.091175, 0.201096], [0.28215, 0.0, 2.010963], [2.53935, 2.8215, 2.010963], [1.269675, 1.551825, 4.223023], [4.091175, 1.269675, 3.82083], [1.551825, 4.373325, 4.223023], [4.373325, 4.091175, 3.82083], [-0.28215, 0.0, 6.03289], [3.10365, 2.8215, 6.03289], [0.0, 0.0, 0.0], [2.8215, 2.8215, 0.0], [0.0, 0.0, 4.021927], [2.8215, 2.8215, 4.021927], [2.8215, 0.0, 2.010963], [0.0, 2.8215, 2.010963], [2.8215, 0.0, 6.03289], [0.0, 2.8215, 6.03289]]}, "structure_after_relaxing_A": {"symbols": ["O", "O", "O", "O", "O", "O", "O", "O", "O", "O", "O", "O", "Zr", "Zr", "Zr", "Zr", "Ca", "Ca", "Ca", "Ca"], "cell": [[5.643, 0.0, 0.0], [0.0, 5.643, 0.0], [0.0, 0.0, 8.043001]], "positions": [[1.115718, 1.703704, 7.587001], [3.937218, 1.117796, 0.456], [1.705782, 4.525204, 7.587001], [4.527282, 3.939296, 0.456], [0.597996, 0.226672, 2.01075], [2.223504, 3.048172, 2.01075], [1.115718, 1.703704, 4.477501], [3.937218, 1.117796, 3.565501], [1.705782, 4.525204, 4.477501], [4.527282, 3.939296, 3.565501], [5.045004, -0.226672, 6.032251], [3.419496, 2.594828, 6.032251], [0.0, 0.0, 0.0], [2.8215, 2.8215, 0.0], [-0.0, -0.0, 4.021501], [2.8215, 2.8215, 4.021501], [2.88298, -0.262074, 2.01075], [-0.06148, 2.559426, 2.01075], [2.76002, 0.262074, 6.032251], [0.06148, 3.083574, 6.032251]]}}, {"material": "AgNbO₃", "is_an_ordered_model_of_an_alloy": false, "strains_along_the_cell_vectors_in_the_plane_percent": [1.58, 1.58], "principal_strains_in_the_plane_percent": [1.58, 1.58], "strain_along_the_growth_percent": -1.03, "mean_bonds_A": {"Nb–O": 2.003}, "mean_B_O_B_angles_degrees": {"in the plane": 164.7, "across the plane": 157.3}, "electronic_permittivity_r2scan": 7.07, "share_of_exact_exchange": 0.141, "orbitals_of_the_edges_r2scan": {"valence": {"O 2p": 0.6, "Ag 4d": 0.4}, "conduction": {"Nb 4d": 0.999}}, "gap_eV": {"r²SCAN": 1.526, "HSE06": 2.5, "dielectric-dependent hybrid": 2.329, "that hybrid with spin–orbit coupling": 2.241}, "structure_before_relaxing_A": {"symbols": ["O", "O", "O", "O", "O", "O", "O", "O", "O", "O", "O", "O", "Nb", "Nb", "Nb", "Nb", "Ag", "Ag", "Ag", "Ag"], "cell": [[5.643, 0.0, 0.0], [0.0, 5.643, 0.0], [0.0, 0.0, 7.782263]], "positions": [[1.269675, 1.551825, -0.194555], [4.091175, 1.269675, 0.194555], [1.551825, 4.373325, -0.194555], [4.373325, 4.091175, 0.194555], [0.282152, 0.0, 1.945566], [2.539348, 2.8215, 1.945566], [1.269675, 1.551825, 4.085687], [4.091175, 1.269675, 3.696576], [1.551825, 4.373325, 4.085687], [4.373325, 4.091175, 3.696576], [-0.282152, 0.0, 5.836697], [3.103652, 2.8215, 5.836697], [0.0, 0.0, 0.0], [2.8215, 2.8215, 0.0], [0.0, 0.0, 3.891131], [2.8215, 2.8215, 3.891131], [2.8215, 0.0, 1.945566], [0.0, 2.8215, 1.945566], [2.8215, 0.0, 5.836697], [0.0, 2.8215, 5.836697]]}, "structure_after_relaxing_A": {"symbols": ["O", "O", "O", "O", "O", "O", "O", "O", "O", "O", "O", "O", "Nb", "Nb", "Nb", "Nb", "Ag", "Ag", "Ag", "Ag"], "cell": [[5.643, 0.0, 0.0], [0.0, 5.643, 0.0], [0.0, 0.0, 7.775241]], "positions": [[1.409818, 1.41184, 7.506907], [4.231318, 1.40966, 0.268333], [1.411682, 4.23334, 7.506907], [4.233182, 4.23116, 0.268333], [0.391017, 0.000421, 1.94381], [2.430483, 2.821921, 1.94381], [1.409818, 1.41184, 4.155954], [4.231318, 1.40966, 3.619287], [1.411682, 4.23334, 4.155954], [4.233182, 4.23116, 3.619287], [5.251983, -0.000421, 5.83143], [3.212517, 2.821079, 5.83143], [0.0, 0.0, 0.0], [2.8215, 2.8215, 0.0], [0.0, 0.0, 3.88762], [2.8215, 2.8215, 3.88762], [2.842979, -0.001712, 1.94381], [-0.021479, 2.819788, 1.94381], [2.800021, 0.001712, 5.83143], [0.021479, 2.823212, 5.83143]]}}], "superlattice": {"thicknesses_A": {"AgNbO₃": 21.4, "CaZrO₃": 26.1}, "atoms_held": [1, 3, 6, 8, 11, 14, 17, 20, 23, 26, 29, 31, 34, 36, 39, 42, 45, 48, 51, 53, 56, 59, 63, 66, 70, 73, 76, 79, 82, 85, 89, 92, 95, 98, 102, 105, 108, 111, 115, 118], "structure_before_relaxing_A": {"symbols": ["O", "O", "O", "O", "O", "O", "O", "O", "O", "O", "O", "O", "O", "O", "O", "O", "O", "O", "O", "O", "O", "O", "O", "O", "O", "O", "O", "O", "O", "O", "O", "O", "O", "Nb", "Nb", "Nb", "Nb", "Nb", "Nb", "Nb", "Nb", "Nb", "Nb", "Nb", "Ag", "Ag", "Ag", "Ag", "Ag", "Ag", "Ag", "Ag", "Ag", "Ag", "Ag", "O", "O", "O", "O", "O", "O", "O", "O", "O", "O", "O", "O", "O", "O", "O", "O", "O", "O", "O", "O", "O", "O", "O", "O", "O", "O", "O", "O", "O", "O", "O", "O", "O", "O", "O", "O", "O", "O", "O", "Zr", "Zr", "Zr", "Zr", "Zr", "Zr", "Zr", "Zr", "Zr", "Zr", "Zr", "Zr", "Zr", "Ca", "Ca", "Ca", "Ca", "Ca", "Ca", "Ca", "Ca", "Ca", "Ca", "Ca", "Ca", "Ca"], "cell": [[5.643, 0.0, 0.0], [0.0, 5.643, 0.0], [0.0, 0.0, 47.521666]], "positions": [[1.409818, 1.41184, 47.253332], [1.409818, 1.41184, 7.506907], [1.409818, 1.41184, 15.282148], [4.231318, 1.40966, 8.043574], [4.231318, 1.40966, 15.818815], [1.411682, 4.23334, 47.253332], [1.411682, 4.23334, 7.506907], [1.411682, 4.23334, 15.282148], [4.233182, 4.23116, 8.043574], [4.233182, 4.23116, 15.818815], [0.391017, 0.000421, 1.94381], [0.391017, 0.000421, 9.719051], [0.391017, 0.000421, 17.494292], [2.430483, 2.821921, 1.94381], [2.430483, 2.821921, 9.719051], [2.430483, 2.821921, 17.494292], [1.409818, 1.41184, 4.155954], [1.409818, 1.41184, 11.931195], [1.409818, 1.41184, 19.706436], [4.231318, 1.40966, 3.619287], [4.231318, 1.40966, 11.394528], [4.231318, 1.40966, 19.169769], [1.411682, 4.23334, 4.155954], [1.411682, 4.23334, 11.931195], [1.411682, 4.23334, 19.706436], [4.233182, 4.23116, 3.619287], [4.233182, 4.23116, 11.394528], [4.233182, 4.23116, 19.169769], [5.251983, 5.642579, 5.83143], [5.251983, 5.642579, 13.606671], [3.212517, 2.821079, 5.83143], [3.212517, 2.821079, 13.606671], [3.212517, 2.821079, 21.381912], [-0.0, -0.0, 0.0], [-0.0, -0.0, 7.775241], [-0.0, -0.0, 15.550482], [2.8215, 2.8215, 7.775241], [2.8215, 2.8215, 15.550482], [-0.0, -0.0, 3.88762], [-0.0, -0.0, 11.662861], [-0.0, -0.0, 19.438102], [2.8215, 2.8215, 3.88762], [2.8215, 2.8215, 11.662861], [2.8215, 2.8215, 19.438102], [2.842979, 5.641288, 1.94381], [2.842979, 5.641288, 9.719051], [2.842979, 5.641288, 17.494292], [5.621521, 2.819788, 1.94381], [5.621521, 2.819788, 9.719051], [5.621521, 2.819788, 17.494292], [2.800021, 0.001712, 5.83143], [2.800021, 0.001712, 13.606671], [0.021479, 2.823212, 5.83143], [0.021479, 2.823212, 13.606671], [0.021479, 2.823212, 21.381912], [1.115718, 1.703704, 22.936663], [1.115718, 1.703704, 30.979664], [1.115718, 1.703704, 39.022665], [3.937218, 1.117796, 23.848663], [3.937218, 1.117796, 31.891664], [3.937218, 1.117796, 39.934665], [3.937218, 1.117796, 0.456], [1.705782, 4.525204, 22.936663], [1.705782, 4.525204, 30.979664], [1.705782, 4.525204, 39.022665], [4.527282, 3.939296, 23.848663], [4.527282, 3.939296, 31.891664], [4.527282, 3.939296, 39.934665], [4.527282, 3.939296, 0.456], [0.597996, 0.226672, 25.403413], [0.597996, 0.226672, 33.446414], [0.597996, 0.226672, 41.489415], [2.223504, 3.048172, 25.403413], [2.223504, 3.048172, 33.446414], [2.223504, 3.048172, 41.489415], [1.115718, 1.703704, 27.870164], [1.115718, 1.703704, 35.913165], [1.115718, 1.703704, 43.956166], [3.937218, 1.117796, 26.958164], [3.937218, 1.117796, 35.001165], [3.937218, 1.117796, 43.044166], [1.705782, 4.525204, 27.870164], [1.705782, 4.525204, 35.913165], [1.705782, 4.525204, 43.956166], [4.527282, 3.939296, 26.958164], [4.527282, 3.939296, 35.001165], [4.527282, 3.939296, 43.044166], [5.045004, 5.416328, 21.381913], [5.045004, 5.416328, 29.424914], [5.045004, 5.416328, 37.467915], [5.045004, 5.416328, 45.510916], [3.419496, 2.594828, 29.424914], [3.419496, 2.594828, 37.467915], [3.419496, 2.594828, 45.510916], [-0.0, -0.0, 23.392663], [-0.0, -0.0, 31.435664], [-0.0, -0.0, 39.478665], [2.8215, 2.8215, 23.392663], [2.8215, 2.8215, 31.435664], [2.8215, 2.8215, 39.478665], [2.8215, 2.8215, -0.0], [-0.0, -0.0, 27.414164], [-0.0, -0.0, 35.457165], [-0.0, -0.0, 43.500166], [2.8215, 2.8215, 27.414164], [2.8215, 2.8215, 35.457165], [2.8215, 2.8215, 43.500166], [2.88298, 5.380926, 25.403413], [2.88298, 5.380926, 33.446414], [2.88298, 5.380926, 41.489415], [5.58152, 2.559426, 25.403413], [5.58152, 2.559426, 33.446414], [5.58152, 2.559426, 41.489415], [2.76002, 0.262074, 21.381913], [2.76002, 0.262074, 29.424914], [2.76002, 0.262074, 37.467915], [2.76002, 0.262074, 45.510916], [0.06148, 3.083574, 29.424914], [0.06148, 3.083574, 37.467915], [0.06148, 3.083574, 45.510916]]}, "structure_after_relaxing_A": {"symbols": ["O", "O", "O", "O", "O", "O", "O", "O", "O", "O", "O", "O", "O", "O", "O", "O", "O", "O", "O", "O", "O", "O", "O", "O", "O", "O", "O", "O", "O", "O", "O", "O", "O", "Nb", "Nb", "Nb", "Nb", "Nb", "Nb", "Nb", "Nb", "Nb", "Nb", "Nb", "Ag", "Ag", "Ag", "Ag", "Ag", "Ag", "Ag", "Ag", "Ag", "Ag", "Ag", "O", "O", "O", "O", "O", "O", "O", "O", "O", "O", "O", "O", "O", "O", "O", "O", "O", "O", "O", "O", "O", "O", "O", "O", "O", "O", "O", "O", "O", "O", "O", "O", "O", "O", "O", "O", "O", "O", "O", "Zr", "Zr", "Zr", "Zr", "Zr", "Zr", "Zr", "Zr", "Zr", "Zr", "Zr", "Zr", "Zr", "Ca", "Ca", "Ca", "Ca", "Ca", "Ca", "Ca", "Ca", "Ca", "Ca", "Ca", "Ca", "Ca"], "cell": [[5.643, 0.0, 0.0], [0.0, 5.643, 0.0], [0.0, 0.0, 47.521666]], "positions": [[1.170357, 1.469567, 47.032583], [1.409818, 1.41184, 7.506907], [1.540462, 1.262471, 15.26318], [4.231318, 1.40966, 8.043574], [4.392936, 1.555636, 15.815052], [1.588462, 4.374048, 47.024973], [1.411682, 4.23334, 7.506907], [1.272113, 4.082752, 15.28307], [4.233182, 4.23116, 8.043574], [4.061638, 4.373707, 15.816739], [0.395243, -0.020577, 1.916418], [0.391017, 0.000421, 9.719051], [0.367582, -0.064694, 17.487448], [2.411026, 2.713389, 2.011902], [2.430483, 2.821921, 9.719051], [2.434207, 2.709433, 17.485308], [1.54896, 1.271477, 4.193552], [1.409818, 1.41184, 11.931195], [1.248393, 1.484889, 19.765391], [4.414642, 1.578364, 3.635369], [4.231318, 1.40966, 11.394528], [4.034632, 1.135728, 19.213968], [1.272975, 4.113269, 4.176397], [1.411682, 4.23334, 11.931195], [1.673586, 4.413677, 19.749655], [4.071661, 4.403468, 3.608232], [4.233182, 4.23116, 11.394528], [4.405676, 3.998134, 19.092556], [5.253698, 5.648421, 5.828767], [5.251983, 5.642579, 13.606671], [3.20939, 2.824907, 5.837075], [3.212517, 2.821079, 13.606671], [3.255326, 2.658501, 21.288645], [-0.018618, 0.005413, -0.018093], [0.0, 0.0, 7.775241], [0.016726, 0.197868, 15.548626], [2.8215, 2.8215, 7.775241], [2.801238, 3.01722, 15.541681], [0.030976, 0.219993, 3.899331], [0.0, 0.0, 11.662861], [-0.030919, 0.138467, 19.443907], [2.796681, 3.050518, 3.889943], [2.8215, 2.8215, 11.662861], [2.863653, 2.996604, 19.416292], [2.805876, 5.695929, 1.982329], [2.842979, 5.641288, 9.719051], [2.796438, 5.730048, 17.437288], [5.652237, 2.846817, 1.961196], [5.621521, 2.819788, 9.719051], [5.680249, 2.884006, 17.459869], [2.833612, 0.044125, 5.876456], [2.800021, 0.001712, 13.606671], [-0.010593, 2.868239, 5.871543], [0.021479, 2.823212, 13.606671], [0.019039, 2.959273, 21.482905], [1.181309, 1.690416, 22.995306], [1.115718, 1.703704, 30.979664], [1.118722, 1.696552, 39.020574], [4.020998, 1.171151, 23.744576], [3.937218, 1.117796, 31.891664], [3.941478, 1.115816, 39.942138], [3.988443, 0.977327, 0.169995], [1.882984, 4.663161, 23.041883], [1.705782, 4.525204, 30.979664], [1.703248, 4.518352, 39.020135], [4.519854, 4.002981, 23.936246], [4.527282, 3.939296, 31.891664], [4.52496, 3.93869, 39.945838], [4.600222, 3.87293, 0.16843], [0.609363, 0.214793, 25.395501], [0.597996, 0.226672, 33.446414], [0.604063, 0.216649, 41.492079], [2.236585, 3.033624, 25.39047], [2.223504, 3.048172, 33.446414], [2.221676, 3.037126, 41.48848], [1.139907, 1.683993, 27.869155], [1.115718, 1.703704, 35.913165], [1.083865, 1.721189, 43.941259], [3.959157, 1.118687, 26.922454], [3.937218, 1.117796, 35.001165], [3.945276, 1.107366, 43.05598], [1.706442, 4.504947, 27.878793], [1.705782, 4.525204, 35.913165], [1.740782, 4.543418, 43.934962], [4.551399, 3.920661, 26.974139], [4.527282, 3.939296, 35.001165], [4.52777, 3.933145, 43.073279], [5.164337, 5.412243, 21.307362], [5.047333, 5.420445, 29.421695], [5.045004, 5.416328, 37.467915], [5.121112, 5.415723, 45.540016], [3.425208, 2.586991, 29.422414], [3.419496, 2.594828, 37.467915], [3.367809, 2.568956, 45.506897], [0.068812, -0.050945, 23.399023], [0.0, 0.0, 31.435664], [0.000472, -0.003543, 39.475481], [2.826444, 2.850908, 23.404064], [2.8215, 2.8215, 31.435664], [2.821856, 2.817097, 39.47863], [2.851476, 2.846684, -0.004367], [0.009191, -0.009344, 27.410837], [0.0, 0.0, 35.457165], [0.024796, -0.014183, 43.488841], [2.836811, 2.821438, 27.410623], [2.8215, 2.8215, 35.457165], [2.807584, 2.800705, 43.496785], [2.917931, 5.406339, 25.322559], [2.88298, 5.380926, 33.446414], [2.894205, 5.367936, 41.50299], [5.587686, 2.53531, 25.390093], [5.58152, 2.559426, 33.446414], [5.575003, 2.551377, 41.505494], [2.812961, 0.309121, 21.371103], [2.757206, 0.259599, 29.420713], [2.76002, 0.262074, 37.467915], [2.785906, 0.218431, 45.554629], [0.069989, 3.079307, 29.409043], [0.06148, 3.083574, 37.467915], [0.032603, 3.051048, 45.559626]]}}, "run_times": ["r²SCAN relaxation of a strained layer in the DFT code, 4 runs (20 atoms): 21 to 45 s each on 16 vCPUs (AMD EPYC, Intel Xeon).", "r²SCAN bands and permittivity of a strained layer in the DFT code, 2 runs (20 atoms): 45 to 63 s each on 16 vCPUs (AMD EPYC).", "r²SCAN, HSE06, dielectric-dependent hybrid and spin–orbit levels of a strained layer in the DFT code, 2 runs (20 atoms): 83 to 107 s each on 16 vCPUs (AMD EPYC).", "r²SCAN relaxation of the superlattice (120 atoms): 432 s on 16 vCPUs (Intel Xeon)."]}